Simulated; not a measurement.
{"formula": "Ba2Sc2O5", "space_group": "Pbam", "property": "phonon spectrum", "method": {"name": "harmonic phonons by finite displacements in r²SCAN", "program": "The DFT code for the forces and phonopy 4.13 for the interpolation, with our own scripts for the force constants and sums", "known_error": "In our tests of r²SCAN on insulators without moments, the highest optical frequency at Γ, without any longitudinal shift, was typically 1.3% from the measured one (91 crystals) and the entropy at 298 K 1.2% (62), with nine in ten within about 6 and 4%, but one soft polar mode was 30% too low."}, "notes": ["The force constants are from frozen waves at 12 distinct wavevectors, on a superlattice that is at least 11 Å across.", "The LO–TO splitting is from Born charges and ε∞ found by perturbation theory with r²SCAN.", "The optical frequencies at Γ are without the shift of the longitudinal modes.", "The sums over the modes are given whether or not the crystal survives to each temperature, and leave out anharmonicity and thermal expansion.", "An instability between the calculated wavevectors could be missed, as could a weak one to a uniform strain.", "The Debye temperature is that of a Debye spectrum with the same mean frequency, and can lie far from the usual one, which rests on the sound waves.", "The dispersion's lines are in the reciprocal axes of the conventional cell, and run from Γ up to the wave that doubles the primitive cell. A point with * is interpolated, which is least sure for the lowest branches, and can make a real mode imaginary. At ζ = 0 the longitudinal modes have their shift for that direction.", "Wavevectors q are in the reciprocal axes of the conventional cell.", "The remaining notes are on the crystal's structure and ground state.", "The gap in r²SCAN is typically 20 to 30% too narrow, by our tests."], "structure": {"cell": {"a": 5.967, "b": 11.808, "c": 3.996}, "sites": [["Ba", "4g", 0.2344, 0.1264, 0], ["Sc", "4h", 0.2364, 0.8674, 0.5], ["O", "2b", 0, 0, 0.5], ["O", "4g", 0.1928, 0.4013, 0], ["O", "4h", 0.0202, 0.742, 0.5]], "relaxed_in": "r²SCAN", "starting_structure": "a calculated one from the Materials Project"}, "values": {"has_imaginary_modes": false, "highest_frequency_cm-1": 730, "optical_frequencies_at_gamma_cm-1": [72, 77, 84, 87, 94, 96, 98, 100, 121, 142, 142, 158, 159, 162, 173, 180, 194, 196, 202, 205, 205, 232, 246, 254, 254, 263, 272, 299, 301, 304, 306, 314, 319, 321, 362, 366, 379, 399, 402, 412, 439, 439, 444, 452, 453, 478, 556, 559, 587, 699, 725], "highest_longitudinal_frequency_at_gamma_cm-1": 730, "frequencies_at_zone_boundary_cm-1": {"q = (0, 1/2, 0)": [46, 46, 48, 48, 75, 75, 93, 93, 94, 94, 105, 105, 154, 154, 157, 157, 166, 166, 193, 193, 194, 194, 213, 213, 238, 238, 249, 249, 271, 271, 301, 301, 309, 309, 333, 333, 343, 343, 389, 389, 410, 410, 429, 429, 439, 439, 453, 453, 558, 558, 586, 586, 727, 727], "q = (0, 0, 1/2)": [63, 88, 91, 92, 98, 100, 109, 112, 112, 113, 122, 136, 137, 138, 161, 162, 171, 173, 177, 181, 220, 228, 230, 246, 251, 274, 278, 286, 294, 310, 310, 312, 331, 338, 342, 342, 351, 354, 359, 371, 385, 414, 418, 430, 440, 477, 482, 496, 549, 550, 594, 624, 705, 705], "q = (1/2, 1/2, 1/2)": [75, 75, 85, 85, 93, 93, 97, 97, 107, 107, 115, 115, 152, 152, 163, 163, 196, 196, 215, 215, 219, 219, 230, 230, 264, 264, 279, 279, 279, 279, 304, 304, 343, 343, 358, 358, 358, 358, 379, 379, 411, 411, 420, 420, 445, 445, 496, 496, 512, 512, 663, 663, 685, 685], "q = (1/2, 0, 1/2)": [76, 76, 83, 83, 87, 87, 105, 105, 106, 106, 116, 116, 152, 152, 163, 163, 185, 185, 216, 216, 230, 230, 233, 233, 264, 264, 264, 264, 289, 289, 314, 314, 331, 331, 347, 347, 364, 364, 391, 391, 406, 406, 420, 420, 445, 445, 495, 495, 513, 513, 663, 663, 685, 685], "q = (1/2, 0, 0)": [79, 79, 82, 82, 89, 89, 95, 95, 108, 108, 124, 124, 149, 149, 156, 156, 166, 166, 178, 178, 218, 218, 220, 220, 248, 248, 273, 273, 282, 282, 284, 284, 295, 295, 307, 307, 319, 319, 361, 361, 428, 428, 446, 446, 447, 447, 464, 464, 511, 511, 649, 649, 686, 686], "q = (1/2, 1/2, 0)": [81, 81, 86, 86, 86, 86, 90, 90, 116, 116, 120, 120, 142, 142, 151, 151, 176, 176, 178, 178, 205, 205, 239, 239, 248, 248, 272, 272, 277, 277, 284, 284, 299, 299, 307, 307, 326, 326, 344, 344, 432, 432, 446, 446, 447, 447, 479, 479, 500, 500, 649, 649, 684, 684], "q = (0, 1/2, 1/2)": [82, 82, 91, 91, 100, 100, 107, 107, 112, 112, 121, 121, 146, 146, 147, 147, 176, 176, 193, 193, 223, 223, 225, 225, 273, 273, 289, 289, 296, 296, 302, 302, 337, 337, 347, 347, 350, 350, 366, 366, 400, 400, 416, 416, 465, 465, 488, 488, 550, 550, 610, 610, 705, 705]}, "dispersion_cm-1": {"(ζ, 0, 0)": {"ζ = 0": [0, 0, 0, 72, 77, 84, 87, 94, 96, 98, 100, 121, 142, 158, 159, 162, 173, 180, 185, 194, 196, 202, 205, 205, 233, 245, 254, 254, 272, 276, 299, 301, 304, 306, 314, 319, 362, 366, 379, 389, 399, 402, 437, 439, 439, 444, 452, 453, 478, 559, 587, 671, 699, 725], "ζ = 1/4*": [46, 47, 70, 85, 86, 86, 91, 94, 95, 101, 117, 120, 150, 152, 165, 166, 167, 168, 172, 193, 194, 200, 205, 242, 244, 248, 254, 260, 266, 281, 291, 296, 301, 305, 311, 313, 342, 348, 352, 376, 408, 431, 441, 441, 451, 451, 451, 455, 493, 530, 617, 674, 683, 709], "ζ = 1/2": [79, 79, 82, 82, 89, 89, 95, 95, 108, 108, 124, 124, 149, 149, 156, 156, 166, 166, 178, 178, 218, 218, 220, 220, 248, 248, 273, 273, 282, 282, 284, 284, 295, 295, 307, 307, 319, 319, 361, 361, 428, 428, 446, 446, 447, 447, 464, 464, 511, 511, 649, 649, 686, 686]}, "(0, ζ, 0)": {"ζ = 0": [0, 0, 0, 72, 77, 84, 87, 94, 96, 98, 100, 121, 142, 158, 159, 162, 173, 175, 180, 195, 196, 202, 205, 205, 232, 245, 254, 254, 263, 272, 299, 301, 304, 314, 319, 321, 359, 362, 379, 398, 402, 410, 412, 439, 439, 444, 452, 453, 556, 559, 587, 587, 725, 730], "ζ = 1/4*": [24, 25, 39, 65, 67, 88, 91, 93, 94, 96, 99, 115, 145, 157, 158, 162, 166, 172, 184, 195, 195, 200, 202, 222, 226, 246, 249, 252, 267, 272, 300, 301, 305, 312, 324, 325, 345, 365, 376, 398, 405, 411, 415, 439, 439, 440, 452, 453, 557, 559, 586, 587, 725, 729], "ζ = 1/2": [46, 46, 48, 48, 75, 75, 93, 93, 94, 94, 105, 105, 154, 154, 157, 157, 166, 166, 193, 193, 194, 194, 213, 213, 238, 238, 249, 249, 271, 271, 301, 301, 309, 309, 333, 333, 343, 343, 389, 389, 410, 410, 429, 429, 439, 439, 453, 453, 558, 558, 586, 586, 727, 727]}, "(0, 0, ζ)": {"ζ = 0": [0, 0, 0, 72, 77, 84, 87, 94, 96, 98, 100, 121, 142, 142, 159, 162, 173, 178, 180, 194, 196, 202, 205, 205, 232, 245, 254, 254, 263, 272, 299, 301, 306, 314, 319, 321, 362, 366, 375, 379, 399, 402, 412, 439, 439, 444, 453, 478, 556, 559, 587, 637, 699, 725], "ζ = 1/4": [59, 66, 71, 86, 91, 95, 97, 101, 106, 107, 107, 110, 140, 145, 155, 170, 179, 184, 185, 203, 204, 207, 219, 239, 245, 253, 257, 270, 283, 292, 298, 309, 320, 320, 335, 338, 351, 354, 372, 375, 381, 416, 419, 427, 428, 430, 477, 492, 555, 555, 617, 622, 705, 718], "ζ = 1/2": [63, 88, 91, 92, 98, 100, 109, 112, 112, 113, 122, 136, 137, 138, 161, 162, 171, 173, 177, 181, 220, 228, 230, 246, 251, 274, 278, 286, 294, 310, 310, 312, 331, 338, 342, 342, 351, 354, 359, 371, 385, 414, 418, 430, 440, 477, 482, 496, 549, 550, 594, 624, 705, 705]}}, "density_of_states": {"bin_width_cm-1": 40, "percent_of_modes": [0, 4, 17, 5, 10, 8, 8, 9, 9, 4, 8, 3, 4, 2, 0, 2, 2, 3, 0]}, "mean_frequency_cm-1": 288, "mean_frequency_by_element_cm-1": {"Ba": 106, "Sc": 305, "O": 354}, "debye_temperature_of_the_mean_frequency_K": 553, "widest_gap_cm-1": 27, "branch_groups": [{"branches": 50, "range_cm-1": [0, 559], "kinetic_energy_percent": {"O": 53, "Ba": 24, "Sc": 23}}, {"branches": 4, "range_cm-1": [586, 730], "kinetic_energy_percent": {"O": 89, "Sc": 11}}], "zero_point_energy_meV_per_atom": 53.6, "vibrational_free_energy_meV_per_atom": {"50 K": 53, "100 K": 51, "200 K": 39, "298 K": 19, "600 K": -83, "1000 K": -274}, "vibrational_entropy_J_per_K_mol_atoms": {"50 K": 1.9, "100 K": 6.6, "200 K": 16.2, "298 K": 23.8, "600 K": 39.5, "1000 K": 51.9}, "isochoric_heat_capacity_J_per_K_mol_atoms": {"50 K": 4.1, "100 K": 10.0, "200 K": 17.4, "298 K": 20.7, "600 K": 23.7, "1000 K": 24.5}, "isochoric_specific_heat_at_298_K_J_per_g_K": 0.419, "mean_on_site_force_constant_N_per_m": {"Ba": 109, "Sc": 288, "O": 143}, "rms_displacement_along_one_axis_at_298_K_Å": {"Ba": 0.081, "Sc": 0.066, "O": 0.093}, "rms_displacement_along_one_axis_at_0_K_Å": {"Ba": 0.036, "Sc": 0.039, "O": 0.061}, "rms_displacement_by_axis_at_298_K_Å": {"Ba": {"a": 0.084, "b": 0.082, "c": 0.078}, "Sc": {"a": 0.064, "b": 0.065, "c": 0.068}, "O": {"a": 0.095, "b": 0.096, "c": 0.089}}}, "ground_state": {"method": "r²SCAN", "program": "dft", "energy_above_hull_meV_per_atom": 18, "magnetic_order": "none"}, "notes_on_the_results": {"notes": ["The zone's boundary is listed only where a wave doubles the cell. The softest mode there has 71% of its kinetic energy on Ba, 16% on Sc and 13% on O, and moves the atoms mostly along a. Ba moves furthest."]}, "run_times": {"this_property": ["r²SCAN single point (18 atoms, 64 k-points): 22 s on 4 vCPUs (AMD EPYC).", "r²SCAN single point, 78 runs: from 8 s (18 atoms, 64 k-points) to 34 s (36 atoms, 32 k-points) on 16 vCPUs (AMD EPYC), summing to 27 min.", "r²SCAN single point, 28 runs (72 atoms, 16 k-points): 28 to 38 s each on 16 vCPUs (AMD EPYC), summing to 16 min.", "r²SCAN DFPT permittivity and Born charges with their ground state (18 atoms, 32 k-points, further k-points of its own for the field's response): 17 s on 16 vCPUs (AMD EPYC).", "phonopy, phonon spectrum and thermal properties from given force constants (18 atoms): 4 s on 4 vCPUs (AMD EPYC).", "phonopy, phonon density of states from given force constants (18 atoms): 2 s on 4 vCPUs (AMD EPYC).", "phonopy, phonon dispersion from given force constants (18 atoms): 2 s on 4 vCPUs (AMD EPYC).", "Together these used 12 vCPU-hours."]}}